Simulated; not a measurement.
{"formula": "LaV0.75Fe0.25O3", "space_group": "P2_1/c", "property": "random alloy", "of": {"alloy": "LaV1-xFexO3", "x": 0.25}, "method": {"name": "r²SCAN+U (U = 2.5 eV on Fe and 1 eV on V) on a special quasirandom cell of 80 atoms, at 0 K and without the entropy of mixing; the gap is HSE06's without spin–orbit coupling, from that cell's highest filled level to its lowest empty one", "program": "The DFT code, and icet 4.0 for the arrangement", "known_error": "In our tests on 44 magnetic insulators of 3d metals, HSE06 missed the measured gap, mostly an edge of absorption, by 0.7 eV on average, and was usually too wide."}, "notes": ["The gap is that of one small arrangement, whose outermost levels may lie on a few atoms, so it can differ in a larger cell.", "In our tests two codes' mixing energies differed by up to 1.3 meV per atom, which here would be 0.03 eV in the interaction parameter.", "r²SCAN+U can choose the wrong magnetic order for an end member, or give one to a crystal that really has none.", "The cell holds only 4 Fe atoms, so it is a rough stand-in for a random alloy.", "The distances are means over each shared site's 6 nearest atoms.", "Fe is spread evenly over 2 kinds of site, though real atoms may prefer one.", "The formation energy is relative to double hcp La, Fe's fitted energy, V's fitted energy and O₂'s fitted energy."], "structure": {"cell": {"a": 5.555, "b": 5.562, "c": 9.636, "beta": 124.99}, "sites": [["La", "4e", 0.244, 0.0328, 0.75], [{"V": 0.75, "Fe": 0.25}, "2a", 0, 0, 0], [{"V": 0.75, "Fe": 0.25}, "2d", 0.5, 0, 0.5], ["O", "4e", 0.1722, 0.2164, 0.4591], ["O", "4e", 0.2414, 0.7138, 0.4594], ["O", "4e", 0.3295, 0.0149, 0.2537]], "relaxed_in": "r²SCAN+U", "starting_structure": "one between the relaxed LaVO3 and LaFeO3, both begun in the structure of LaVO3, which is a measured one from the Crystallography Open Database"}, "values": {"band_gap_eV": 1.85, "mixing_energy_meV_per_atom": 7.5, "interaction_parameter_eV_per_shared_site": 0.199, "formation_energy_eV_per_atom": -3.154, "net_spin_moment_μB_per_atom": null, "mean_sizes_of_spin_moments_in_atomic_spheres_μB": {"Fe": 3.96, "V": 1.49, "O": 0.05}, "density_g_per_cm3": 6.51, "volume_Å3_per_atom": 12.19, "volume_above_vegards_law_percent": 0.3, "mean_nearest_neighbour_distances_Å": {"V–O": 2.01, "Fe–O": 2.02}}, "ground_state": {"method": "r²SCAN+U", "program": "dft", "energy_above_hull_meV_per_atom": 7}, "notes_on_the_results": {"notes": ["The cell's spins were started in the antiferromagnetic order that was found for LaVO3, with its ions' orbitals filled as in the end members. No other start was tried, so a lower state may exist, and a real alloy's spins may be disordered. The mixing energy is taken from each end member's own lowest state, which for LaFeO3 is antiferromagnetic.", "The cell's net moment of 0.07 μB per atom doesn't count as a value, since it depends on how this one arrangement shares the atoms between the two directions of spin.", "The structure is the supercell's average, in LaVO3's symmetry, and the atoms lie up to 0.05 Å from its sites. A learned potential took the relaxation's first steps, and DFT finished it."]}, "run_times": {"this_property": ["r²SCAN+U single point, 28 runs: from 9 s (20 atoms, 36 k-points, light settings) to 75 s (20 atoms, 36 k-points, spin-polarised) on 4 vCPUs, summing to 15 min.", "r²SCAN+U single point, 24 runs (spin-polarised): from 8 s (20 atoms, 36 k-points, light settings) to 12 min (80 atoms, 48 k-points) on 16 vCPUs, summing to 19 min.", "r²SCAN+U search for the lowest filling of the orbitals, 4 runs (20 atoms, spin-polarised, light settings): from 29 s (12 k-points) to 5.2 min (18 k-points) on 4 vCPUs, summing to 9.4 min.", "r²SCAN+U relaxation, 4 runs (20 atoms, 36 k-points, spin-polarised): from 51 s (5 steps) to 4.1 min (14 steps) on 4 vCPUs (Intel Xeon), summing to 7.8 min.", "r²SCAN+U relaxation, 2 runs (20 atoms, 150 k-points, spin-polarised, 2 steps): 4 to 8 s each on one H100 GPU.", "r²SCAN+U relaxation, 5 runs (spin-polarised): from 13 s (20 atoms, 36 k-points, 5 steps) to 4.9 min (80 atoms, 12 k-points, 5 steps) on 16 vCPUs (AMD EPYC), summing to 6.1 min.", "r²SCAN+U single point with band energies, 5 runs (spin-polarised): from 28 s (20 atoms, 150 k-points, bands at 48 k-points) to 25 min (80 atoms, 48 k-points, bands at 120 k-points) on 16 vCPUs, summing to 42 min.", "r²SCAN+U single point with band energies, 2 runs (20 atoms, 150 k-points, spin-polarised): 47 s (bands at 30 k-points) and 94 s (bands at 52 k-points) on 4 vCPUs.", "The learned potential PET-OMat, first guess at the structure, which DFT may not use (20 atoms): 10 s on 4 vCPUs (AMD EPYC).", "The learned potential PET-OMat, relaxations of the shaken end members, with the choice of their supercell (80 atoms): 32 s on 4 vCPUs (Intel Xeon).", "icet and the learned potential PET-OMat, search for a special quasirandom structure, and its relaxation to start DFT from (80 atoms): 32 s on 4 vCPUs (Intel Xeon).", "r²SCAN+U relaxation, with its SCF unconverged (80 atoms, 12 k-points, spin-polarised): 15 min on 16 vCPUs (AMD EPYC).", "r²SCAN+U relaxation, unconverged (80 atoms, 12 k-points, spin-polarised, 6 steps): 2.1 h on 32 vCPUs (AMD EPYC).", "r²SCAN+U relaxation, unconverged, 3 runs (80 atoms, 12 k-points, spin-polarised): from 11 min (6 steps) to 16 min (7 steps) on 16 vCPUs (AMD EPYC), summing to 41 min.", "HSE06 single point with band energies (80 atoms, 8 k-points, bands at 1 k-point, spin-polarised): 9.1 min on 32 vCPUs (AMD EPYC).", "Together these used 107 vCPU-hours and 13 s of an H100.", "Its runs, timed or not, include those on its pure end members."]}}